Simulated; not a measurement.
{"formula": "La3MgIn2", "space_group": "P-3m1", "property": "optical response and colour of a metal", "method": {"name": "r²SCAN", "program": "dft", "known_error": "In our tests on 21 metals, its reflectance near 633 nm missed the measured one by 4 percentage points in the median, but by 19 to 28 in copper, TiN and AuAl₂, and in an earlier test by 38 in VN."}, "notes": ["The spectrum is that of independent particles, without local fields or spin–orbit coupling. The free electrons' damping isn't calculated, but taken as 0.1 eV. The transitions between bands are smeared by 0.1 eV, and their lifetimes, which would smooth peaks and dips, are left out.", "A reflectance is a flat surface's at normal incidence, and the colour is that of its mirror reflection in daylight. They and ε are means over polarisations. The film is free-standing and has that mean ε, and the sunlight is AM1.5G. The sphere is far smaller than the wavelength, and a value for a range is a mean over photon energy. The dip is the lowest clear local minimum from 390 to 750 nm, and its place is only rough.", "r²SCAN misplaces the f levels of La, so the transitions from or to them are unreliable.", "The lowest plasmon is taken as the first energy at which ε₁ rises through zero with an ε₂ under 2, or under 5 if that zero is sharp. The strongest peak of energy loss can lie far higher. Over 8 eV ε₁ often grazes zero, so the plasmon can be many eV wide, and another zero could have counted. Its energy hasn't been tested against measurement."], "structure": {"cell": {"a": 5.604, "c": 13.741}, "sites": [["La", "2c", 0, 0, 0.2469], ["La", "2d", "1/3", "2/3", 0.0786], ["La", "2d", "1/3", "2/3", 0.5806], ["Mg", "2d", "1/3", "2/3", 0.3302], ["In", "1a", 0, 0, 0], ["In", "1b", 0, 0, 0.5], ["In", "2d", "1/3", "2/3", 0.8234]], "relaxed_in": "r²SCAN", "starting_structure": "a calculated one from the Alexandria database"}, "values": {"unscreened_plasma_energy_of_free_electrons_eV": 2.1, "least_unscreened_plasma_energy_over_polarisations_eV": 2.03, "polarisation_of_plasmon_and_onset": "none, as they are those of the mean ε", "lowest_plasmon_eV": 11.28, "interband_onset_eV": null, "reflectance_percent": {"450 nm": 59, "550 nm": 59, "633 nm": 57, "650 nm": 56}, "permittivity_at_633_nm": {"ε1": -0.78, "ε2": 23}, "dip_in_reflectance": {"wavelength_nm": 410, "reflectance_percent": 53}, "interband_ε2": {"0.5 eV": 40, "0.75 eV": 29, "1 eV": 37, "1.25 eV": 36, "1.5 eV": 31, "2 eV": 23, "3 eV": 11, "5 eV": 5.3}, "plasmonic_quality_−ε1/ε2_at_633_nm": 0.03, "colour_CIELAB": {"L*": 81, "a*": -2, "b*": 0, "C*": 2}, "sunlight_absorbed_by_an_opaque_piece_percent": 41, "daylight_through_a_10_nm_film_percent": 21, "width_of_hyperbolic_range_eV": 0.0, "absorption_of_a_small_sphere_in_water_um2_per_um3": {"400 to 700 nm": 17, "700 to 1350 nm": 4.3}, "mean_interband_ε2_from_800_to_2500_nm": 34}, "ground_state": {"method": "r²SCAN", "program": "dft", "energy_above_hull_meV_per_atom": 28, "magnetic_order": "none"}, "notes_on_the_results": {"notes": ["The free electrons' plasma energy is 2.10 eV (2.1 across c and 2.0 along c). The mean ε₁ first rises through zero at 0.32 eV, but with an ε₂ of 55 that is too damped to count as a plasmon. The lowest zero that is sharp, or has little loss, is the plasmon at 11.28 eV.", "Up to 8 eV, the mean ε₂ of the transitions between bands has a local peak of 41 at 1.1 eV. It is already over 1 at 0.3 eV, the lowest energy that is looked at, so no onset is given. A clear window, in which it stays under 1 just above the plasmon, is looked for only where the plasmon lies under 5 eV.", "The absorption of a small sphere of it in water has no strong, clear peak between 0.5 and 5 eV, but rises to 86 μm² per μm³ by 5 eV. The sphere's plasmon needs ε₁ near −3.5 and a small ε₂."]}, "run_times": {"this_property": ["r²SCAN single point with independent-particle optics (12 atoms, 243 k-points, 173 empty bands, k·p interpolation between the k-points): 81 min on 4 vCPUs (AMD EPYC)."]}}